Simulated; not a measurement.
{"formula": "Pd5Al3", "space_group": "Pbam", "property": "vacancy", "of": {"defect": "Al vacancy", "site": ["Al", "4h", 0.1641, 0.8581, 0.5], "charge": 0}, "method": {"name": "r²SCAN supercell, relaxed in a fixed cell", "program": "dft", "known_error": "In 25 pure metals the vacancy's energy was 0.3 eV from the measured one on average and up to 1.1 eV off; no alloy or metallic compound was checked, and of magnetic compounds only two oxides, whose O vacancies were 0.3 and 0.9 eV too high."}, "notes": ["It is in a supercell of 64 atoms that repeats every 9.7 Å.", "In the compound the chemical potential of Al is at most its element's, and wherever it is lower, the vacancy costs less by as much.", "An element's sites are numbered in the order in which the structure lists them."], "caution": "The crystal's structure or ground state is in some doubt; see the notes after the results.", "structure": {"cell": {"a": 5.376, "b": 10.51, "c": 4.045}, "sites": [["Pd", "2a", 0, 0, 0], ["Pd", "4g", 0.096, 0.2673, 0], ["Pd", "4h", 0.187, 0.6061, 0.5], ["Al", "2c", 0, 0.5, 0], ["Al", "4h", 0.1641, 0.8581, 0.5]], "relaxed_in": "r²SCAN", "starting_structure": "a calculated one from the Materials Project"}, "values": {"formation_energy_with_its_atom_put_in_its_element_eV": 2.19, "the_same_with_no_atom_moved_eV": 2.27, "element_as": "fcc Al (space group Fm-3m)", "change_of_net_moment_muB": 0.0}, "ground_state": {"method": "r²SCAN", "program": "dft", "energy_above_hull_meV_per_atom": 0, "magnetic_order": "none"}, "notes_on_the_results": {"notes": ["Of the sites that DFT relaxed, the cheapest is Al2.", "Relaxing moves the nearest atoms: 10 Pd by under 0.01 Å on average; 2 Al by 0.06 Å inwards on average.", "A learned potential (PET-OMat) gave DFT its first guesses, and found no other low minimum by pushing the atoms around this vacancy. Also relaxed: Al1, 0.13 eV higher (its largest move is Pd's 0.07 Å).", "The remaining notes are on the crystal's structure and ground state.", "Learned potentials relaxed some other structures of this formula and put them higher, and DFT didn't calculate them, so one may still be lower."]}, "run_times": {"this_property": ["The learned potential PET-OMat, relaxations of a supercell with a vacancy (63 atoms, 2 defect positions): 60 s on 16 vCPUs (AMD EPYC).", "r²SCAN relaxation in a fixed cell, 3 runs (16 k-points): from 99 s (63 atoms, 4 steps) to 2.3 min (63 atoms, 3 steps) on 16 vCPUs (AMD EPYC), summing to 5.9 min.", "r²SCAN single point, 9 runs: from 18 s (63 atoms, 16 k-points) to 4.4 min (63 atoms, 180 k-points) on 16 vCPUs, summing to 18 min.", "r²SCAN single point (16 atoms, 64 k-points): 11 s on 4 vCPUs (Intel Xeon).", "Together these used 6.6 vCPU-hours.", "Its runs, timed or not, include those on the perfect crystal, but not any shared ones behind its element's energy."]}}